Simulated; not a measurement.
{"film": "amorphous SiO₂", "gas": "CH₄", "method": "Plane-wave PAW DFT in VASP 6.6.1, at Γ, in fixed periodic cells with one neutral molecule or atom of the gas. The learned potential PET-MAD-S 1.6, with D3, proposed the sites and paths, and chose the optimiser's steps. Any structure here was then relaxed on r²SCAN+rVV10's own forces, with a cutoff of 400 eV and VASP's standard PAW datasets for most non-metals. Those settings also gave the vibrations, and leave multiple bonds such as N₂'s about 1% too long. Energies are single points at those structures, with more accurate datasets and a cutoff of 600 eV, in r²SCAN+rVV10, rev-vdW-DF2, PBE0-D3(BJ) and r²SCAN. The last lacks long-range dispersion, and any of them may prefer another site or path than the first's. Spin is assumed to be absent. Energies have no zero-point or thermal term, unless they say so.", "cells": "The film is modelled by 6 periodic cells, with no surface, which were chosen from 12 for a low energy, a wide gap and few dangling bonds. First the learned potential PET-MAD-S 1.6 quenched them from the melt at a median of about 80 K/ps, with springs to keep hot anions from pairing. r²SCAN, in an earlier build of our DFT code, then aged each by keeping whichever of over 100 local disturbances lowered it, and r²SCAN+rVV10 relaxed it to zero stress. This case tried 5 of them, with their atoms relaxed again in VASP.", "check_against_measurements": "This case has no verdict of its own. r²SCAN+rVV10's medians, with zero-point energy, were compared with measurements by marks that were set beforehand. Plain, melt-quenched amorphous SiO₂ passes, against silica glass. For He, Ne, H₂, O₂, Ar and N₂ the barriers to diffusion are off by 0.11 eV (14%) on average, and the permeabilities, at 200 to 1,000 °C, by a factor of 5. With Kr too, the permeabilities' activation energies are off by 0.16 eV (19%). Ar's barriers are too high, and O₂'s and N₂'s too low. SiO₂ of ordinary density that was built by bond switching is too open: its permeabilities are about 30 times too high, and their activation energies just miss their mark of 25%. A looser set of four barriers to diffusion, whose real films may differ from these cells, is off by 44%, and misses its mark of 35%. He's in amorphous ZrSiO₄ is within 1%, and water's is too low by under 10% in SiO₂ and by about a quarter in porous SiCOH, but H₂'s in hydrogenated carbon is six times too high. Against membranes that probably have pores or defects, with no mark, the activation energies of He and H₂ in SiC:H are six to eight times too high, and in the most methylated SiCOH, He's is about 20% too high and CO₂'s a third of the measured one. So a deposited film may pass a gas far more easily than these cells do.", "known_errors": "These are of the barrier to permeation in r²SCAN+rVV10, with percentages of the values' mean size. A case's cells scatter by 0.42 eV (37%) on average, as a standard deviation, so a median of five is itself rough. In cells of 22 films, nearly all of light elements, eight k-points or single points in a second code (our DFT code) each moved it by under 0.01 eV (under 1%) on average. Relaxing at the final settings moved it by 0.02 eV (1%), mostly through one cell that fell by a fifth. In the learned potential, eight copies of the cell with one molecule lowered it by 0.04 eV (3%) on average, and by up to 0.12 eV, in the 20 that converged. A harder search from another seed gave the same value, to 0.03 eV, in 24 of 28 cells, a lower one in two, a higher one in one, and no path in one. ", "film_alone": {"atoms_in_a_cell": {"O": 72, "Si": 36}, "density_g_per_cm3": 2.27, "median_gap_at_Γ_eV": {"r²SCAN+rVV10": 6.23, "rev-vdW-DF2": 5.43, "PBE0-D3(BJ)": 8.24, "r²SCAN": 6.36}}, "definitions": "A cell's path is the lowest that was found on which the gas can go on without end, in any one direction, through the periodic film. A window is a narrow place between two voids, and a top is a maximum of the energy along a path. The barrier to permeation is the highest top's energy minus the free gas's, and is negative where the whole path lies below that. The barrier to diffusion is that top's energy minus the cell's lowest site's, for a gas that has come to equilibrium among the sites. The gas has to stay whole, with no new covalent bond, though it may bind to a metal's ion, and H₂O, NH₃, HF and H₂ to any cation. Nothing here includes pinholes, cracks, grain boundaries, pores wider than a cell or transport after a reaction, any of which can carry far more in a real film. The potential searched the windows, dropping any hop in which the gas reacts, and it alone shows that a path joins up. DFT converged those of its tops that could be the highest, and their rivals, and then relaxed to both sides of the highest. A ring is a loop of the film's bonds at that top. The gas is followed in straight lines from the top to the minima on both sides, and may cross the smallest ring well before or after the top, which counts only if that ring is still whole. A larger ring is also named if one was found around the gas at the top. A top's lowest vibration is taken for the one along the path, and is left out. The gas's vibrations are harmonic, with the film held. One whose force constant is negative or under 0.05 eV/Å² is listed as soft, and is raised to that wherever it's used. The film's strain energy is that of its atoms as they stand, with the gas taken away, minus the relaxed film's. Two of the film's atoms count as bonded up to 0.33 Å beyond their covalent radii's sum, but not a metal to a metal, Si or Ge, nor two cations that only share an edge. A bond is listed as broken or made only if their distance also changes by more than 0.5 Å.", "cells_with_a_value": 5, "median_barrier_to_permeation_eV": {"r²SCAN+rVV10": 1.43, "rev-vdW-DF2": 1.53, "PBE0-D3(BJ)": 1.45, "r²SCAN": 1.72}, "methods_with_dispersion_agree_on_that": {"on_the_sign": true, "spread_eV": 0.1, "as_a_percent_of_r²SCAN+rVV10's": 7}, "median_barrier_to_diffusion_eV": {"r²SCAN+rVV10": 1.72, "rev-vdW-DF2": 1.73, "PBE0-D3(BJ)": 1.77, "r²SCAN": 1.77}, "r²SCAN+rVV10's_medians_with_the_gas's_zero-point_energy_eV": {"permeation": 1.57, "diffusion": 1.8}, "rough_permeability": {"about": "By transition-state theory at each cell's highest top alone: (kT/h) × (q_top/q_gas) × exp(−E/kT) × L²/(3V) ÷ RT. E is the barrier to permeation with no zero-point energy, L the path's repeat and V the cell's volume. q_top is the partition function of the gas's vibrations there, less the lowest, and q_gas the free ideal gas's in a unit volume, both from the bottoms of their wells. Every method takes r²SCAN+rVV10's vibrations. For a dilute gas, the flux through a film is this times the difference in pressure, divided by the thickness. It leaves out other paths and tops, tunnelling, the film's own motion and any change in the film on heating. It's therefore uncertain by a power of ten at best, and by many where the barrier is high, the film is cold or the cells differ.", "median_log10_of_mol_per_m_s_Pa": {"25 °C": {"r²SCAN+rVV10": -41.5, "rev-vdW-DF2": -43.5, "PBE0-D3(BJ)": -42.1, "r²SCAN": -46.8}, "200 °C": {"r²SCAN+rVV10": -31.8, "rev-vdW-DF2": -33.1, "PBE0-D3(BJ)": -32.2, "r²SCAN": -35.1}, "400 °C": {"r²SCAN+rVV10": -26.8, "rev-vdW-DF2": -27.7, "PBE0-D3(BJ)": -27.1, "r²SCAN": -29.2}, "900 °C": {"r²SCAN+rVV10": -21.6, "rev-vdW-DF2": -22.1, "PBE0-D3(BJ)": -21.8, "r²SCAN": -23.0}}, "r²SCAN+rVV10's_in_each_cell": {"25 °C": [-41.5, -42.7, -41.3, -19.7, -41.7], "200 °C": [-31.8, -32.5, -31.6, -17.8, -32.0], "400 °C": [-26.8, -27.3, -26.6, -16.8, -27.1], "900 °C": [-21.6, -21.9, -21.4, -15.7, -21.9]}}, "by_cell": {"cell 1": {"search": "The potential tried 73 windows and relaxed 37 hops among 26 sites, in 28,932 force calls. The path repeats after 11.4 Å. DFT was run at 1 of its 4 tops, and at 2 of rival paths.", "highest_top": {"energy_above_the_free_gas_eV": {"r²SCAN+rVV10": 1.43, "rev-vdW-DF2": 1.51, "PBE0-D3(BJ)": 1.49, "r²SCAN": 1.74}, "r²SCAN+rVV10": {"it_is": "a converged saddle", "zero-point_energy_above_the_free_gas's_eV": 0.14, "gas's_wavenumbers_per_cm": [260, 280, 320, 350, 440, 1300, 1350, 1360, 1560, 1580, 3090, 3200, 3250, 3370], "gas's_bonds_Å": [1.068, 1.079, 1.085, 1.086], "nearest_contacts_Å": "H···O 1.96, H···O 2.17, H···O 2.30, H···Si 2.35, H···Si 2.36, H···O 2.41", "gas's_Bader_charge": 0.0, "from_its_centre_to_the_untouched_film's_nearest_atom_Å": 2.02, "film's_largest_move_Å": "O 0.80", "film's_strain_energy_eV": 0.76, "film's_bonds_changed": "none", "gas's_atoms_from_its_centre_Å": "C 0.00 0.00 0.00; H -0.22 -0.59 0.86; H 0.09 -0.64 -0.87; H 0.93 0.55 0.13; H -0.85 0.66 -0.12", "film's_atoms_within_4_Å_of_that_centre": "O 0.09 2.17 -1.58; O -1.22 -0.14 -2.52; O 0.93 0.72 2.72; O 0.49 2.75 1.01; O -0.01 -1.92 2.28; O -0.10 -3.08 -0.17; Si 1.13 -0.87 2.78; Si -0.86 1.43 -2.66; Si -0.84 -2.82 1.24; Si 0.12 2.09 2.42; O 2.42 -1.12 1.83; O -2.29 -2.12 0.98; Si -0.03 3.30 -0.43; O -1.46 1.62 2.57; O 2.12 -2.41 -1.27; Si 0.71 -3.16 -1.55; O -0.07 -2.43 -2.77; Si -1.15 -1.45 -3.45"}}, "barrier_to_diffusion_eV": {"r²SCAN+rVV10": 1.72, "rev-vdW-DF2": 1.73, "PBE0-D3(BJ)": 1.77, "r²SCAN": 1.77}, "the_step_across_that_top_in_r²SCAN+rVV10": {"gas's_move_Å": 4.8, "film's_largest_move_Å": 0.5, "smallest_ring_found_that_the_gas_passes_through": "Si₇O₇", "top_above_the_minima_on_its_two_sides,_at_the_relaxations'_settings_eV": [1.17, 1.48]}}, "cell 2": {"search": "The potential tried 71 windows and relaxed 17 hops among 17 sites, in 20,770 force calls. The path repeats after 11.6 Å. DFT was run at 1 of its 3 tops, and at 0 of rival paths.", "highest_top": {"energy_above_the_free_gas_eV": {"r²SCAN+rVV10": 1.51, "rev-vdW-DF2": 1.67, "PBE0-D3(BJ)": 1.48, "r²SCAN": 1.8}, "r²SCAN+rVV10": {"it_is": "a converged saddle", "zero-point_energy_above_the_free_gas's_eV": 0.13, "gas's_wavenumbers_per_cm": [170, 270, 370, 430, 450, 1320, 1340, 1360, 1560, 1600, 3080, 3200, 3210, 3290], "gas's_bonds_Å": [1.076, 1.082, 1.083, 1.085], "nearest_contacts_Å": "H···O 1.96, H···O 2.20, H···O 2.23, H···O 2.36, H···O 2.41, H···Si 2.41", "gas's_Bader_charge": 0.01, "from_its_centre_to_the_untouched_film's_nearest_atom_Å": 2.05, "film's_largest_move_Å": "O 0.64", "film's_strain_energy_eV": 0.84, "film's_bonds_changed": "none", "gas's_atoms_from_its_centre_Å": "C 0.00 0.00 0.00; H -1.03 -0.31 0.10; H 0.10 1.07 -0.08; H 0.41 -0.44 -0.90; H 0.53 -0.33 0.89", "film's_atoms_within_4_Å_of_that_centre": "O 2.52 -0.79 0.00; O 0.60 -2.62 0.09; O -2.72 0.68 0.09; Si -2.06 2.13 -0.19; O -1.05 2.61 0.98; O -1.29 2.20 -1.61; O 2.39 1.87 -0.85; Si 3.12 0.69 0.03; Si 2.19 -2.36 -0.12; O 1.03 2.27 2.64; Si -0.55 -3.72 -0.12; Si -0.48 2.80 2.46; O 3.24 1.26 1.53; O -1.84 -3.19 -0.95; Si -3.91 -0.19 -0.57"}}, "barrier_to_diffusion_eV": {"r²SCAN+rVV10": 1.89, "rev-vdW-DF2": 2.06, "PBE0-D3(BJ)": 1.88, "r²SCAN": 1.94}, "the_step_across_that_top_in_r²SCAN+rVV10": {"gas's_move_Å": 6.3, "film's_largest_move_Å": 0.5, "smallest_ring_found_that_the_gas_passes_through": "Si₉O₉", "top_above_the_minima_on_its_two_sides,_at_the_relaxations'_settings_eV": [1.91, 1.53]}}, "cell 3": {"search": "The potential tried 71 windows and relaxed 18 hops among 30 sites, in 18,935 force calls. The path repeats after 12.0 Å. DFT was run at 2 of its 8 tops, and at 1 of rival paths.", "highest_top": {"energy_above_the_free_gas_eV": {"r²SCAN+rVV10": 1.44, "rev-vdW-DF2": 1.58, "PBE0-D3(BJ)": 1.43, "r²SCAN": 1.71}, "r²SCAN+rVV10": {"it_is": "a converged saddle", "zero-point_energy_above_the_free_gas's_eV": 0.13, "gas's_wavenumbers_per_cm": [120, 310, 320, 420, 510, 1320, 1330, 1360, 1540, 1570, 3080, 3190, 3220, 3300], "gas's_bonds_Å": [1.073, 1.083, 1.085, 1.086], "nearest_contacts_Å": "H···O 2.14, H···O 2.14, H···O 2.36, H···O 2.38, H···Si 2.45, H···O 2.45", "gas's_Bader_charge": 0.01, "from_its_centre_to_the_untouched_film's_nearest_atom_Å": 2.02, "film's_largest_move_Å": "O 0.75", "film's_strain_energy_eV": 0.82, "film's_bonds_changed": "none", "gas's_atoms_from_its_centre_Å": "C 0.00 0.00 0.00; H 0.01 0.38 1.02; H -0.99 0.14 -0.43; H 0.30 -1.04 -0.02; H 0.72 0.53 -0.59", "film's_atoms_within_4_Å_of_that_centre": "O -1.47 -2.19 0.34; O 1.67 2.15 0.43; O -0.26 0.49 -2.74; O 2.49 -0.21 1.45; O -0.51 -1.10 2.80; Si -1.68 -1.81 1.91; O -0.47 3.03 -0.79; O -1.63 -1.63 -2.28; Si 1.15 2.93 -0.85; Si 2.80 1.35 1.22; Si 1.27 0.86 -3.06; Si -2.32 -2.34 -1.03; O 1.68 2.14 -2.17; O -2.89 -0.77 1.85; Si -1.45 -0.43 -3.33; O 2.36 -0.33 -2.84"}}, "barrier_to_diffusion_eV": {"r²SCAN+rVV10": 1.78, "rev-vdW-DF2": 1.87, "PBE0-D3(BJ)": 1.77, "r²SCAN": 1.79}, "the_step_across_that_top_in_r²SCAN+rVV10": {"gas's_move_Å": 5.8, "film's_largest_move_Å": 0.5, "smallest_ring_found_that_the_gas_passes_through": "Si₈O₈", "top_above_the_minima_on_its_two_sides,_at_the_relaxations'_settings_eV": [1.71, 1.12]}}, "cell 4": {"search": "The potential tried 70 windows and relaxed 11 hops among 30 sites, in 12,234 force calls. The path repeats after 12.0 Å. DFT was run at 2 of its 8 tops, and at 0 of rival paths.", "highest_top": {"energy_above_the_free_gas_eV": {"r²SCAN+rVV10": 0.2, "rev-vdW-DF2": 0.32, "PBE0-D3(BJ)": 0.2, "r²SCAN": 0.46}, "r²SCAN+rVV10": {"it_is": "a converged saddle", "zero-point_energy_above_the_free_gas's_eV": 0.09, "gas's_wavenumbers_per_cm": [130, 220, 300, 330, 350, 1330, 1330, 1330, 1550, 1560, 3040, 3150, 3170, 3180], "gas's_bonds_Å": [1.087, 1.088, 1.088, 1.09], "nearest_contacts_Å": "H···O 2.31, H···O 2.45, H···O 2.45, H···O 2.48, H···O 2.73, H···O 2.80", "gas's_Bader_charge": 0.02, "from_its_centre_to_the_untouched_film's_nearest_atom_Å": 2.59, "film's_largest_move_Å": "O 0.33", "film's_strain_energy_eV": 0.16, "film's_bonds_changed": "none", "gas's_atoms_from_its_centre_Å": "C 0.00 0.00 0.00; H -0.98 -0.10 -0.46; H -0.08 0.40 1.01; H 0.59 0.68 -0.60; H 0.47 -0.98 0.04", "film's_atoms_within_4_Å_of_that_centre": "O 1.98 -1.16 -1.70; O -2.47 0.08 1.51; O -1.44 2.43 0.85; O 2.93 0.70 0.22; Si -2.79 1.55 0.97; O -2.35 -2.32 0.57; Si 3.19 -0.36 -1.00; Si -2.56 -1.47 1.92; O -2.34 -1.84 -2.06; O -1.38 -1.93 2.89; O -0.04 -1.84 -3.32; Si -0.88 3.81 0.21; O -3.54 1.62 -0.48; O 0.72 3.86 -0.02; Si 1.56 -1.73 -3.18"}}, "barrier_to_diffusion_eV": {"r²SCAN+rVV10": 0.51, "rev-vdW-DF2": 0.62, "PBE0-D3(BJ)": 0.54, "r²SCAN": 0.55}, "the_step_across_that_top_in_r²SCAN+rVV10": {"gas's_move_Å": 3.6, "film's_largest_move_Å": 0.2, "smallest_ring_found_that_the_gas_passes_through": "Si₉O₉", "top_above_the_minima_on_its_two_sides,_at_the_relaxations'_settings_eV": [0.45, 0.16]}}, "cell 5": {"search": "The potential tried 71 windows and relaxed 15 hops among 22 sites, in 19,345 force calls. The path repeats after 11.9 Å. DFT was run at 1 of its 4 tops, and at 1 of rival paths.", "highest_top": {"energy_above_the_free_gas_eV": {"r²SCAN+rVV10": 1.43, "rev-vdW-DF2": 1.53, "PBE0-D3(BJ)": 1.45, "r²SCAN": 1.72}, "r²SCAN+rVV10": {"it_is": "a converged saddle", "zero-point_energy_above_the_free_gas's_eV": 0.15, "gas's_wavenumbers_per_cm": [240, 360, 370, 450, 600, 1320, 1340, 1370, 1550, 1580, 3070, 3180, 3190, 3360], "gas's_bonds_Å": [1.069, 1.083, 1.084, 1.087], "nearest_contacts_Å": "H···O 2.13, H···O 2.21, H···O 2.29, H···O 2.36, H···O 2.42, H···O 2.42", "gas's_Bader_charge": 0.0, "from_its_centre_to_the_untouched_film's_nearest_atom_Å": 2.26, "film's_largest_move_Å": "O 0.41", "film's_strain_energy_eV": 0.56, "film's_bonds_changed": "none", "gas's_atoms_from_its_centre_Å": "C 0.00 0.00 0.00; H -0.07 0.82 0.71; H 0.41 0.34 -0.95; H -1.00 -0.38 -0.15; H 0.65 -0.76 0.38", "film's_atoms_within_4_Å_of_that_centre": "O -1.25 1.92 -1.02; O -0.45 -2.56 0.59; O 2.29 0.69 1.29; O 1.14 2.67 -0.28; O -1.28 -1.80 -2.08; O 1.74 -1.79 2.01; Si -1.16 -2.88 -0.85; Si -0.08 2.97 -1.29; Si 2.32 2.20 0.72; Si 0.86 -3.03 1.44; Si 2.42 -0.39 2.48; Si -2.78 1.62 -1.37; O -2.99 0.20 -2.05; O 1.90 -2.67 -1.84; Si -2.29 -0.92 -2.99; O 0.44 2.78 -2.81"}}, "barrier_to_diffusion_eV": {"r²SCAN+rVV10": 1.69, "rev-vdW-DF2": 1.73, "PBE0-D3(BJ)": 1.69, "r²SCAN": 1.71}, "the_step_across_that_top_in_r²SCAN+rVV10": {"gas's_move_Å": 4.0, "film's_largest_move_Å": 0.2, "smallest_ring_found_that_the_gas_passes_through": "Si₇O₇", "top_above_the_minima_on_its_two_sides,_at_the_relaxations'_settings_eV": [1.68, 1.03]}}}, "run_times": ["r²SCAN+rVV10 relaxation and vibrations of the free gas, in VASP (5 atoms): 632 s on 16 vCPUs (Intel Xeon).", "single points in r²SCAN+rVV10, then rev-vdW-DF2, then r²SCAN, then PBE0-D3(BJ), in VASP, 16 runs (5 to 113 atoms): 166 to 1,689 s each on 16 vCPUs (AMD EPYC, Intel Xeon).", "r²SCAN+rVV10 relaxation of the film alone, in VASP, 9 runs (108 atoms): 171 to 2,828 s each on 16 vCPUs (AMD EPYC, Intel Xeon).", "the search for sites and paths with the learned potential PET-MAD-S 1.6, 5 runs (113 atoms): 2,052 to 5,808 s each on 16 vCPUs (AMD EPYC).", "r²SCAN+rVV10 relaxation of the gas at a site, in VASP, 17 runs (113 atoms): 166 to 393 s each on 16 vCPUs (AMD EPYC, Intel Xeon).", "r²SCAN+rVV10 search for the saddle at a top, in VASP, 11 runs (113 atoms): 310 to 790 s each on 16 vCPUs (AMD EPYC, Intel Xeon).", "r²SCAN+rVV10 relaxations from both sides of the highest top, in VASP, 5 runs (113 atoms): 1,010 to 1,867 s each on 16 vCPUs (AMD EPYC).", "single points in r²SCAN+rVV10, in VASP, 10 runs (108 atoms): 219 to 408 s each on 16 vCPUs (AMD EPYC, Intel Xeon).", "r²SCAN+rVV10 vibrations of the gas in the held film, in VASP, 10 runs (113 atoms): 1,176 to 1,712 s each on 16 vCPUs (AMD EPYC, Intel Xeon)."]}